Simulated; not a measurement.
{"formula": "Ta2Pd", "space_group": "P4/nmm", "property": "orbital make-up of the electronic states", "method": {"name": "r²SCAN, with Löwdin's projections of the states", "program": "our DFT code", "known_error": "In our tests on 61 crystals, our DFT code and VASP agreed within 0.05 eV on a centre and 1 point on a share nine times in ten, but another choice of orbitals often changes a share by 10 to 60% of itself, and typically moves a centre by 0.1 eV, or by 0.3 for an early metal's d and 0.7 for a metal's p."}, "notes": ["Our DFT code projects the states on free atoms' orbitals, made orthogonal by Löwdin's method, and our own script averages over energy, so counts and shares are approximate.", "A shell's centre is the mean energy of the middle 80% of its filled states, over all its element's atoms, and its marks are the means around their 10% and 90% points. Its count includes its share of the bonds, so a formally empty shell has one too.", "Energies are from the Fermi level, and states are counted down to −12 eV, or −17 for Ta 5d. A shell may have gaps between its marks, so its centre is a mean and needn't be a level. Weight in a distant band can pull a mark far out, and the centre too.", "Densities of states are of both spins, and are converged to about 5%, except beside narrow peaks and in dips. Those at the Fermi level are averaged over about 0.1 eV, so beside a steep edge they take in its tail.", "The rest of the states lies in shells that aren't named, such as most elements' outer s, or in no orbital, as between the atoms. Most metals' empty p shells aren't projected on, so their neighbours' counts and shares take in part of that weight.", "These states are calculated without spin–orbit coupling, which would split Ta 5d."], "structure": {"origin_choice": 2, "cell": {"a": 3.286, "c": 9.398}, "sites": [["Ta", "2c", 0.25, 0.25, 0.0854], ["Ta", "2c", 0.25, 0.25, 0.7339], ["Pd", "2c", 0.25, 0.25, 0.4146]], "relaxed_in": "r²SCAN", "starting_structure": "a calculated one from the Open Quantum Materials Database"}, "values": {"filled_shells": {"Ta 5d": {"electrons_per_atom": 4.0, "centre_eV": -2.12, "lower_mark_eV": -4.6, "upper_mark_eV": -0.4}, "Pd 4d": {"electrons_per_atom": 9.2, "centre_eV": -3.67, "lower_mark_eV": -5.2, "upper_mark_eV": -1.8}}, "states_at_the_fermi_level_per_eV_per_atom": 0.8, "mean_states_per_eV_per_atom_in_ranges_from_the_fermi_level": {"−1.5 to 0 eV": 0.97, "−0.3 to 0 eV": 0.81, "0 to 0.3 eV": 0.73, "0 to 1.5 eV": 0.61}, "shares_at_the_fermi_level_percent": {"Ta 5d": 70, "Pd 4d": 10, "the rest": 20}, "states_at_the_fermi_level_per_eV_per_atom_of_its_element": {"Ta 5d": 0.84, "Pd 4d": 0.24}}, "ground_state": {"method": "r²SCAN", "program": "our DFT code", "energy_above_hull_meV_per_atom": 0, "magnetic_order": "none"}, "notes_on_the_results": {"notes": ["Within 1.5 eV of the Fermi level the density of states, per eV and atom and averaged over about 0.1 eV, is highest (1.14) at −1.05 eV. Within 1.5 eV of the Fermi level it is lowest (0.36) at +1.05 eV."]}, "run_times": {"this_property": ["Our DFT code, r²SCAN single point with density of states (6 atoms, 484 k-points, 2,800-point k-mesh for the density of states): 25 s on 4 vCPUs (AMD EPYC)."]}}